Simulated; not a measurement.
{"formula": "RbLaNb2O7", "space_group": "Imma", "property": "Seebeck coefficient against doping and temperature", "of": {"carriers": "holes"}, "method": {"name": "Boltzmann equation at a constant relaxation time, on HSE06's bands with spin–orbit coupling, as our own script fitted them to its levels and r²SCAN's", "program": "The DFT code and BoltzTraP2 26.3.1", "known_error": "In our only tests with gaps over 1 eV in r²SCAN, on three oxides and TiCoSb, whose gaps reach 2.2 eV, it fell short of all 14 measured coefficients, typically by a third. Our checks add no k-points between the lines that a note describes, so a value can occasionally be off by several times what they show, above all where many bands cross near an edge, as in a supercell."}, "notes": ["Each mass is that of one parabolic band with as many holes and the same conductivity or Seebeck coefficient.", "While one sign of carrier conducts, the coefficient depends on how the relaxation time changes with energy, and not on its length. The second set of values has scattering in proportion to the density of states, which in doped crystals missed measurements by more, nearly always falling short, and sometimes had the wrong sign.", "Doping only moves the Fermi level in the static crystal's bands, which is crude at 10²¹ per cm³. Phonon drag and polarons are left out, and whether the crystal can be so doped or so heated isn't calculated.", "The remaining notes are on the crystal's structure and ground state.", "The gap in r²SCAN is typically 20 to 30% too narrow, by our tests."], "caution": "Some of these results are doubtful; see the notes after them.", "values": {"net_doping_per_cm3": [1e+18, 1e+19, 1e+20, 1e+21], "seebeck_coefficient_microvolt_per_K": {"300 K": [726, 527, 330, 141], "600 K": [804, 606, 408, 214], "900 K": [851, 653, 454, 259]}, "seebeck_coefficient_with_scattering_by_density_of_states_microvolt_per_K": {"300 K": [688, 489, 292, 108], "600 K": [776, 577, 380, 190], "900 K": [832, 634, 436, 243]}, "seebeck_coefficient_by_axis_microvolt_per_K": {"a": {"300 K": [716, 518, 320, 126], "600 K": [786, 588, 389, 195], "900 K": [835, 637, 438, 244]}, "b": {"300 K": [null, null, null, null], "600 K": [null, null, null, null], "900 K": [null, null, null, null]}, "c": {"300 K": [733, 535, 338, 152], "600 K": [813, 614, 417, 223], "900 K": [856, 657, 459, 263]}}, "conductivity_over_relaxation_time_1e18_per_ohm_m_s": {"300 K": [0.0053, 0.052, 0.52, 4.3], "600 K": [0.0036, 0.036, 0.35, 3.3], "900 K": [0.0029, 0.029, 0.29, 2.8]}, "conductivity_over_relaxation_time_by_axis_1e18_per_ohm_m_s": {"a": {"300 K": [0.01, 0.1, 1.0, 8.2], "600 K": [0.0063, 0.063, 0.62, 5.5], "900 K": [0.0047, 0.047, 0.47, 4.4]}, "b": {"300 K": [null, null, null, null], "600 K": [null, null, null, null], "900 K": [null, null, null, null]}, "c": {"300 K": [0.0051, 0.051, 0.5, 4.3], "600 K": [0.0037, 0.037, 0.37, 3.5], "900 K": [0.0031, 0.031, 0.31, 3.0]}}, "fermi_level_below_the_valence_band_top_eV": {"300 K": [-0.17, -0.11, -0.05, 0.02], "600 K": [-0.39, -0.27, -0.15, -0.02], "900 K": [-0.62, -0.45, -0.27, -0.08]}, "conductivity_mass_in_electron_masses": {"300 K": [5.4, 5.4, 5.5, 6.5], "600 K": [7.9, 7.9, 7.9, 8.6], "900 K": [9.6, 9.6, 9.7, 10]}, "seebeck_mass_in_electron_masses": {"300 K": [6.0, 6.0, 6.0, 5.6], "600 K": [5.6, 5.5, 5.5, 5.4], "900 K": [5.3, 5.3, 5.3, 5.3]}, "highest_power_factor_over_relaxation_time_1e10_W_per_m_K2_s": {"300 K": 9.2, "600 K": 15, "900 K": 19}, "doping_at_that_power_factor_per_cm3": {"300 K": 6e+20, "600 K": 1e+21, "900 K": 1e+21}, "seebeck_coefficient_at_that_power_factor_microvolt_per_K": {"300 K": 180, "600 K": 214, "900 K": 259}, "gap_of_these_bands_eV": 3.43}, "structure": {"cell": {"a": 5.481, "b": 22.207, "c": 5.519}, "sites": [["Rb", "4a", 0, 0, 0], ["La", "4e", 0, 0.25, 0.013], ["Nb", "8h", 0, 0.1468, 0.5045], ["O", "4e", 0, 0.25, 0.4395], ["O", "8g", 0.25, 0.1559, 0.25], ["O", "8g", 0.25, 0.6748, 0.25], ["O", "8h", 0, 0.068, 0.5495]], "relaxed_in": "r²SCAN", "starting_structure": "a calculated one from the Materials Project"}, "ground_state": {"method": "r²SCAN", "program": "dft", "energy_above_hull_meV_per_atom": 11, "magnetic_order": "none"}, "notes_on_the_results": {"notes": ["The holes are so heavy that they may hop rather than move in bands, which the calculation assumes.", "The bands are r²SCAN's, corrected by a fit to HSE06's own levels at 34 k-points. Near the edges the fit misses a point that is left out of it by about 5 meV, on average.", "The bands have a gap of 3.43 eV, against a gap of 2.43 eV in r²SCAN with spin–orbit coupling. HSE06 places f bands only roughly, so these results would be unreliable if the narrow f bands of La lay near a band edge, which this calculation doesn't tell.", "Within 0.3 eV of their top, the valence bands have maxima at a point near k = (0.24, 0, 0.49) (2 valleys), at the zone-boundary point k = (0, 1, 0) (one valley, 0.04 eV lower), at a point near k = (0.35, 0.01, 0) (2 valleys, 0.09 eV lower), at Γ (one valley, 0.09 eV lower) and further off at other points. Here k is in the reciprocal axes of the conventional cell. Valleys with a barrier of under 15 meV between them count as one. Where two bands cross, the interpolation can make the crossing look like a valley.", "The sums count the calculated bands' states within 1.2 eV of the band edges, with BoltzTraP2's limit on the Fermi function's argument (fd._FD_XMAX) set to 60. For the second set, our script finds the mean squared velocity at each energy in bins of 0.005 meV, on up to eight randomly shifted k-meshes.", "BoltzTraP2 interpolated the bands from 272 k-points that symmetry leaves distinct, and misses further points near the edges by about 2 meV. The crystal's lattice planes lie up to 11.1 Å apart, so each k-point near a band edge was put on a line of 12 across the zone, at right angles to those planes. As a check, the sums were repeated with lines of half as many, and with a Fourier series that is smoother from one line to the next, each time with other random shifts. That changes the given tables of Seebeck coefficients and conductivities by 2% or less, with a coefficient's size taken as at least 86 μV/K and at most 500. Any that it changes by over 5%, or doesn't give, is null, as is an axis's coefficient wherever its conductivity is. So is any mass or power factor that rests on one, or itself changes by over 10%, or whose best doping isn't settled.", "The values without an axis are for grains of all orientations side by side. It can conduct under 5% as well along b as it does at best, so the coefficient there is of little use.", "The highest power factor is sought among the dopings of 10¹⁷ to 10²¹ per cm³ that give the coefficient the carriers' own sign, and leave the Fermi level within 0.5 eV of the gap. At 600 and 900 K it is still rising at one of those limits."]}, "run_times": {"this_property": ["r²SCAN+SOC single point with band energies, 5 runs (22 atoms, 25 k-points): from 15 s (bands at 4 k-points) to 75 s (bands at 60 k-points) on 16 vCPUs (Intel Xeon), summing to 3.5 min.", "Gaussian-process model of a hybrid's correction to the bands, 3 runs: 1 to 2 s each on 4 vCPUs (AMD EPYC), summing to 5 s.", "HSE06+SOC single point with band energies, 2 runs (22 atoms, 9 k-points, light settings): 2.4 min (bands at 18 k-points) and 4.6 min (bands at 12 k-points) on 16 vCPUs (Intel Xeon).", "r²SCAN+SOC single point with band energies, 2 runs (22 atoms, 25 k-points): 46 s (bands at 68 k-points) and 2.1 min (bands at 67 k-points) on 16 vCPUs (Intel Xeon).", "BoltzTraP2, band interpolation and Boltzmann transport, 3 runs (22 atoms, 17 bands): from 15 s (272 irreducible k-points) to 16 s (191 irreducible k-points) on 4 vCPUs (Intel Xeon), summing to 46 s.", "BoltzTraP2, band interpolation and search for valleys (22 atoms, 17 bands, 143 irreducible k-points): 3 s on 4 vCPUs (Intel Xeon).", "Together these used 3.6 vCPU-hours."]}}